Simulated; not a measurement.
{"formula": "K2WOCl5", "space_group": "I4mm", "property": "band gap", "method": {"name": "HSE06, without phonons or spin–orbit coupling", "program": "dft", "known_error": "In our one test on a magnet of a 4d or 5d metal HSE06's gap was about 2 eV wider than the measured one, and in 44 magnetic insulators of 3d metals it missed by 0.7 eV on average."}, "notes": ["Whether the gap is direct is judged in the zone of the magnetic cell, which is twice as large as the crystal's primitive cell and folds its bands.", "Excitations within a partly filled d shell can absorb light far below this gap.", "Spin–orbit coupling, which is left out, may change this gap.", "An atomic sphere holds only a third to three quarters of a 4d or 5d ion's spin.", "The remaining notes are on the crystal's structure and ground state.", "The magnetic orders were compared without spin–orbit coupling, which is strong on W, and can change which is lowest.", "r²SCAN+U+rVV10 can choose the wrong magnetic order, or give one to a crystal that really has none.", "A U can give moments to a compound with one d electron that really has none, as it does the metal SrVO₃, and VO₂, whose ions really pair."], "caution": "The crystal's structure or ground state is in some doubt; see the notes after the results.", "values": {"band_gap_eV": 2.73, "gap_type": "indirect", "least_direct_gap_eV": 2.78, "band_gap_with_spin_orbit_eV": null, "sizes_of_the_largest_moments_within_atomic_spheres_μB": {"W": 0.31}}, "structure": {"cell": {"a": 6.925, "c": 9.291}, "sites": [["K", "4b", 0, 0.5, 0], ["W", "2a", 0, 0, 0.2273], ["O", "2a", 0, 0, 0.0436], ["Cl", "2a", 0, 0, 0.4976], ["Cl", "8c", 0.2442, 0.2442, 0.2522]], "relaxed_in": "r²SCAN+U+rVV10 (U = 3 eV on W)", "starting_structure": "a calculated one from the Alexandria database"}, "ground_state": {"method": "r²SCAN+U+rVV10", "program": "dft", "energy_above_hull_meV_per_atom": 0, "band_gap_eV": 3.03, "band_gap_with_spin_orbit_eV": 2.93, "magnetic_order": "antiferromagnetic"}, "notes_on_the_results": {"notes": ["HSE06 with spin–orbit coupling isn't set up here for magnets. The change that the coupling makes in r²SCAN+U+rVV10 would leave a gap of 2.63 eV, but what it does to this partly filled shell there needn't hold in HSE06.", "The remaining notes are on the crystal's structure and ground state.", "The gap in r²SCAN+U+rVV10 may be too narrow, but a U on Mo or W can also open a gap in a crystal that is really a metal."]}, "run_times": {"this_property": ["HSE06 single point with band energies, 2 runs (18 atoms, 16 k-points, bands at 4 k-points, spin-polarised): 39 to 47 s each on 16 vCPUs (AMD EPYC).", "PBEsol+U single point, 2 runs (18 atoms, 8 k-points, spin-polarised): 11 to 12 s each on 4 vCPUs (Intel Xeon).", "PBEsol+U search for the lowest filling of the orbitals (18 atoms, 8 k-points, spin-polarised, light settings): 22 s on 4 vCPUs (Intel Xeon).", "Together these used 26 vCPU-minutes."]}}